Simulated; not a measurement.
{"material": "amorphous SiO₂/largely crystalline HfO₂ with an oxide layer of 75% Eu and 25% Ga", "family": "dipole layers between amorphous silica and largely crystalline hafnia", "design": {"dopant": "Ga", "codopant": "Eu", "share": 75}, "added_cations_1e14_per_cm2": {"Eu": 5.44, "Ga": 1.81}, "method": "Learned potentials made this structure. NEP89 quenched the two films, and PET-MAD relaxed them, and then, with every mass set to 25 u, melted the middle of the stack at 5000 K, held it at 3200 K for 4.5 ps, cooled it to 1400 K in 9 ps and then to 100 K, and relaxed it. r²SCAN in VASP at 420 eV (PAW, Γ point, dipole correction) then relaxed it for up to 12 steps, towards 0.12 eV/Å. Atoms tagged 0 stayed where the potentials put them, and those tagged 2 moved as one body. A threshold shift is the vacuum step of a blank, which is the same stack with a layer of HfO₂, less this stack's. The learned potential is poor for open 4f shells, so it melted Y in place of Eu, and only the DFT relaxation tells the two apart. There Eu is trivalent, with its 4f electrons held in the core, so their levels are left out of the gap. Our DFT code has no PAW file of Eu, Gd or Yb with 4f in the core, so VASP calculated these cells. The undoped ones are our DFT code's.", "check_against_measurements": "This method missed its check: for six elements, differences between mean shifts were 0.32 V off, where 0.25 was allowed and predicting no change gives 0.44. That supports a large change's direction, and not its size. The other quantities are unchecked. No measured shift was compared for Eu. No measured shift was compared for Ga.", "limits": "There is no silicon channel, gate metal or fixed charge, and the layer was put at the interface by hand. The potentials have no explicit long-range electrostatics. PET-MAD's energies favour large dipoles more than r²SCAN's do, so it probably exaggerates differences between layers. The slab's free faces can set its gap. The melt's height is fixed by an assumed volume for each oxide, which the added thickness mostly repeats.", "note": "This is one small glass. Its step scatters from glass to glass by 0.6 to 1.2 V, depending on the layer, so only the mean of many is a prediction. A state's shares are of its weight inside VASP's PAW spheres, and another division would give other shares.", "zero_of_the_shifts": "The blank only adds HfO₂ to HfO₂, which should shift nothing, yet its vacuum step lies 0.26 ± 0.05 V from that of the stack with no layer, for an unknown cause. So the zero of these shifts is unsure by about that much, and those from the blank were mostly more negative than the measured ones.", "threshold_shift_of_all_cells_V": {"mean": -0.338, "standard_error": 0.074, "cells": 128, "mean_from_the_stack_with_no_layer": -0.073}, "r2SCAN": {"vacuum_step_hafnia_less_silica_eV": -1.066, "slab_gap_eV": 4.448, "highest_filled_state_shares": {"O": 0.92, "Si": 0.0, "Hf": 0.05, "Eu": 0.02, "Ga": 0.0}, "lowest_empty_state_shares": {"O": 0.17, "Si": 0.0, "Hf": 0.75, "Eu": 0.07, "Ga": 0.01}, "threshold_shift_V": 0.299, "largest_force_left_eV_per_angstrom": 0.067, "dopants": {"Eu": {"effective_coordination_number": 5.5, "oxygen_bond_angstrom": 2.316, "share_of_its_oxygens_on_Si": 0.48, "share_of_its_oxygens_on_Hf": 0.48}, "Ga": {"effective_coordination_number": 4.32, "oxygen_bond_angstrom": 1.892, "share_of_its_oxygens_on_Si": 0.56, "share_of_its_oxygens_on_Hf": 0.33}}, "Si_O_Si_bridges": 42, "oxygens_on_one_Si": 12, "O_O_bonds": 0}, "structure_from_the_learned_potentials": {"cell_angstrom": [10.5, 10.5, 29.0], "elements": "O Si Si O O Si Si O O Si O O O O O O Si Si O O O O O Si O O O O O Si O O Si Si Si O O O O O Si O Si O O Si O Si O O O O O O Si Si Si O Si O Si O O O O O Si Si Si O O O O O Hf O O O O O Hf O Hf O Hf O O O O Hf O O O O O Hf O Hf Hf O Hf O O Hf Hf O O O O Hf O O Hf O O Hf Hf O Hf Hf O Hf Hf O O O Hf O O O O Hf O Hf O O Hf Hf O O O O O O Eu O O Ga O Eu O O O Eu O Eu Eu O O Ga Eu O O O", "tags": "10001001011011011111001100001111101001110010110010011001110010110010011122221221212122121122222112222121121211221221121211111121211221122211111111111111111111111111", "positions_angstrom": [[0.936, 4.159, 10.609], [0.858, 0.258, 6.49], [0.683, 7.931, 6.142], [0.767, 7.976, 7.772], [9.373, 4.441, 12.603], [5.648, 7.048, 6.396], [1.409, 3.101, 6.555], [5.761, 7.202, 12.587], [6.904, 7.275, 5.344], [3.486, 1.423, 11.294], [9.1, 10.117, 14.874], [8.52, 2.298, 8.017], [6.89, 5.055, 11.777], [4.652, 0.958, 10.295], [2.857, 6.079, 7.861], [1.816, 9.184, 10.18], [1.874, 7.963, 14.311], [7.801, 4.585, 13.08], [6.35, 9.637, 9.406], [2.652, 6.805, 10.403], [10.346, 3.455, 6.296], [1.143, 9.414, 5.608], [10.17, 8.584, 16.578], [10.492, 9.948, 15.649], [4.306, 6.373, 5.74], [8.108, 4.556, 6.796], [7.948, 8.412, 7.428], [8.141, 2.042, 5.544], [6.347, 10.476, 11.981], [7.912, 2.801, 9.423], [9.891, 6.204, 10.797], [4.08, 2.499, 12.46], [6.288, 6.468, 11.202], [8.178, 8.204, 5.808], [6.167, 0.387, 10.426], [1.36, 10.481, 8.012], [1.685, 6.778, 5.614], [2.312, 1.996, 10.389], [4.036, 8.898, 11.458], [1.916, 7.918, 12.686], [8.206, 0.493, 6.098], [6.148, 6.028, 7.544], [9.952, 4.603, 11.082], [6.993, 0.261, 7.192], [1.633, 2.66, 14.026], [2.612, 8.209, 11.237], [1.627, 2.932, 8.142], [8.802, 3.104, 6.621], [9.841, 8.611, 9.596], [5.395, 8.51, 7.126], [6.852, 3.969, 9.047], [9.051, 3.53, 10.263], [5.111, 6.232, 10.047], [9.749, 0.4, 6.612], [2.838, 5.842, 6.267], [2.003, 3.392, 9.661], [8.992, 7.216, 9.883], [7.524, 7.413, 10.651], [6.639, 9.308, 7.861], [1.596, 1.596, 5.922], [2.917, 1.862, 13.582], [2.412, 4.269, 5.982], [2.779, 0.566, 12.523], [7.23, 1.571, 10.174], [9.667, 7.594, 5.618], [8.064, 9.692, 5.103], [3.569, 5.902, 9.433], [0.899, 9.18, 8.863], [7.376, 5.182, 8.113], [8.524, 6.163, 8.704], [1.304, 9.433, 14.774], [3.342, 4.315, 9.656], [4.598, 6.505, 22.086], [4.268, 8.255, 23.897], [3.12, 10.005, 23.471], [7.077, 4.755, 23.85], [3.426, 2.683, 17.939], [9.522, 8.258, 23.894], [7.12, 10.009, 21.891], [7.212, 3.243, 13.787], [0.456, 1.255, 22.364], [0.839, 6.387, 17.999], [5.713, 4.754, 22.372], [8.429, 8.288, 19.978], [3.123, 3.005, 23.468], [1.825, 4.761, 23.847], [3.804, 1.631, 14.922], [7.126, 6.499, 21.889], [6.677, 1.465, 15.846], [7.387, 10.039, 19.772], [4.596, 3.005, 22.078], [4.594, 10.008, 22.086], [9.847, 6.509, 22.081], [1.824, 1.255, 23.837], [9.521, 4.761, 23.897], [2.192, 10.027, 19.826], [3.247, 8.208, 20.046], [8.376, 6.506, 23.474], [5.711, 1.258, 22.376], [9.519, 1.251, 23.892], [8.374, 3.006, 23.479], [3.549, 10.026, 18.24], [1.87, 3.009, 21.884], [2.12, 3.041, 19.738], [4.491, 4.73, 17.808], [7.126, 3.006, 21.893], [3.294, 1.302, 20.041], [9.846, 3.009, 22.089], [0.74, 1.384, 20.204], [9.986, 1.229, 18.53], [9.84, 10.006, 22.076], [7.08, 8.255, 23.843], [9.884, 4.718, 18.346], [1.87, 10.002, 21.884], [1.875, 6.505, 21.884], [7.297, 3.051, 19.765], [7.275, 6.437, 19.747], [4.265, 1.26, 23.897], [4.696, 8.274, 18.649], [3.123, 6.504, 23.472], [3.271, 4.762, 19.583], [4.71, 1.223, 18.566], [2.083, 6.458, 19.707], [5.782, 6.488, 18.378], [0.757, 4.77, 20.162], [8.681, 10.081, 18.108], [0.461, 4.76, 22.37], [3.368, 6.834, 17.871], [1.827, 8.257, 23.841], [9.366, 4.665, 16.39], [0.708, 8.053, 20.203], [8.374, 10.005, 23.473], [7.077, 1.26, 23.852], [9.932, 8.3, 18.594], [5.944, 8.308, 20.242], [4.267, 4.751, 23.892], [0.46, 8.259, 22.366], [5.709, 8.257, 22.372], [8.512, 4.735, 19.837], [5.961, 1.254, 20.172], [6.07, 4.728, 20.291], [8.506, 1.254, 20.017], [6.032, 9.958, 18.167], [0.683, 9.986, 18.596], [5.852, 1.414, 13.889], [8.646, 2.872, 18.093], [3.278, 7.476, 15.057], [5.366, 9.032, 12.675], [7.7, 5.739, 14.232], [1.944, 2.62, 16.178], [8.778, 6.581, 18.145], [0.332, 0.866, 16.46], [5.935, 3.08, 18.181], [7.329, 9.877, 16.098], [0.906, 6.794, 15.004], [5.714, 6.754, 14.89], [7.373, 3.483, 16.179], [0.755, 3.024, 18.165], [5.62, 4.901, 16.128], [2.168, 6.397, 16.421], [9.146, 6.703, 15.701], [5.714, 9.593, 14.371], [2.818, 4.687, 16.501], [7.186, 7.716, 15.997]]}, "structure_after_r2SCAN": {"cell_angstrom": [10.5, 10.5, 29.0], "elements": "O Si Si O O Si Si O O Si O O O O O O Si Si O O O O O Si O O O O O Si O O Si Si Si O O O O O Si O Si O O Si O Si O O O O O O Si Si Si O Si O Si O O O O O Si Si Si O O O O O Hf O O O O O Hf O Hf O Hf O O O O Hf O O O O O Hf O Hf Hf O Hf O O Hf Hf O O O O Hf O O Hf O O Hf Hf O Hf Hf O Hf Hf O O O Hf O O O O Hf O Hf O O Hf Hf O O O O O O Eu O O Ga O Eu O O O Eu O Eu Eu O O Ga Eu O O O", "tags": "10001001011011011111001100001111101001110010110010011001110010110010011122221221212122121122222112222121121211221221121211111121211221122211111111111111111111111111", "positions_angstrom": [[1.008, 4.134, 10.607], [0.858, 0.258, 6.49], [0.683, 7.931, 6.142], [0.767, 7.976, 7.772], [9.456, 4.374, 12.556], [5.648, 7.048, 6.396], [1.409, 3.101, 6.555], [5.817, 7.08, 12.548], [6.904, 7.275, 5.344], [3.521, 1.358, 11.187], [9.292, 10.034, 14.679], [8.52, 2.298, 8.017], [6.973, 4.966, 11.707], [4.71, 0.922, 10.212], [2.857, 6.079, 7.861], [1.866, 9.149, 10.142], [2.041, 7.911, 14.238], [7.87, 4.436, 12.992], [6.418, 9.605, 9.411], [2.704, 6.761, 10.375], [10.346, 3.455, 6.296], [1.143, 9.414, 5.608], [10.275, 8.495, 16.447], [10.633, 9.856, 15.533], [4.306, 6.373, 5.74], [8.108, 4.556, 6.796], [7.948, 8.412, 7.428], [8.141, 2.042, 5.544], [6.39, 10.414, 11.941], [7.927, 2.809, 9.42], [9.936, 6.182, 10.764], [4.046, 2.444, 12.365], [6.34, 6.378, 11.156], [8.178, 8.204, 5.808], [6.222, 0.367, 10.404], [1.36, 10.481, 8.012], [1.685, 6.778, 5.614], [2.34, 1.935, 10.303], [4.14, 8.82, 11.367], [2.008, 7.893, 12.622], [8.206, 0.493, 6.098], [6.148, 6.028, 7.544], [10.021, 4.58, 11.041], [6.993, 0.261, 7.192], [1.588, 2.534, 13.848], [2.691, 8.179, 11.174], [1.627, 2.932, 8.142], [8.802, 3.104, 6.621], [9.861, 8.61, 9.603], [5.395, 8.51, 7.126], [6.852, 3.969, 9.047], [9.104, 3.537, 10.206], [5.159, 6.167, 10.014], [9.749, 0.4, 6.612], [2.838, 5.842, 6.267], [2.047, 3.363, 9.641], [9.022, 7.202, 9.87], [7.556, 7.371, 10.643], [6.639, 9.308, 7.861], [1.596, 1.596, 5.922], [2.889, 1.747, 13.447], [2.412, 4.269, 5.982], [2.826, 0.45, 12.388], [7.264, 1.574, 10.184], [9.667, 7.594, 5.618], [8.064, 9.692, 5.103], [3.608, 5.861, 9.403], [0.899, 9.18, 8.863], [7.376, 5.182, 8.113], [8.537, 6.156, 8.69], [1.494, 9.373, 14.734], [3.394, 4.271, 9.619], [4.852, 6.349, 21.927], [4.521, 8.098, 23.738], [3.373, 9.849, 23.312], [7.33, 4.599, 23.692], [3.611, 2.552, 17.808], [9.774, 8.102, 23.735], [7.373, 9.852, 21.732], [7.314, 3.053, 13.626], [0.709, 1.099, 22.206], [1.043, 6.293, 17.886], [5.966, 4.598, 22.214], [8.647, 8.136, 19.83], [3.376, 2.849, 23.31], [2.078, 4.604, 23.688], [3.752, 1.513, 14.803], [7.379, 6.343, 21.73], [6.716, 1.346, 15.812], [7.592, 9.889, 19.638], [4.849, 2.849, 21.919], [4.847, 9.852, 21.928], [10.1, 6.353, 21.922], [2.077, 1.099, 23.678], [9.774, 4.604, 23.738], [2.413, 9.88, 19.671], [3.472, 8.063, 19.908], [8.629, 6.349, 23.315], [5.964, 1.101, 22.217], [9.772, 1.095, 23.734], [8.627, 2.85, 23.32], [3.759, 9.874, 18.107], [2.124, 2.853, 21.726], [2.351, 2.882, 19.605], [4.663, 4.553, 17.7], [7.379, 2.85, 21.734], [3.521, 1.154, 19.886], [10.1, 2.853, 21.93], [0.988, 1.21, 20.071], [10.179, 1.08, 18.445], [10.093, 9.849, 21.917], [7.332, 8.099, 23.684], [10.11, 4.572, 18.267], [2.124, 9.846, 21.725], [2.128, 6.349, 21.726], [7.503, 2.902, 19.631], [7.492, 6.287, 19.598], [4.518, 1.104, 23.738], [4.915, 8.126, 18.522], [3.376, 6.348, 23.313], [3.463, 4.622, 19.452], [4.918, 1.081, 18.414], [2.31, 6.332, 19.58], [5.989, 6.328, 18.249], [0.975, 4.644, 20.02], [8.882, 9.947, 18.019], [0.714, 4.603, 22.211], [3.59, 6.701, 17.742], [2.08, 8.101, 23.682], [9.722, 4.473, 16.285], [0.934, 7.904, 20.059], [8.627, 9.848, 23.314], [7.33, 1.103, 23.693], [10.138, 8.158, 18.47], [6.175, 8.15, 20.096], [4.52, 4.595, 23.733], [0.713, 8.103, 22.207], [5.962, 8.1, 22.214], [8.715, 4.586, 19.71], [6.181, 1.1, 20.015], [6.293, 4.579, 20.151], [8.721, 1.105, 19.908], [6.227, 9.805, 18.056], [0.883, 9.828, 18.468], [5.841, 1.301, 13.843], [8.846, 2.733, 17.996], [3.446, 7.416, 14.955], [5.455, 8.92, 12.611], [7.768, 5.504, 14.215], [1.977, 2.577, 16.039], [8.988, 6.412, 18.014], [0.414, 0.754, 16.383], [6.115, 2.948, 18.085], [7.531, 9.744, 15.986], [1.093, 6.716, 14.899], [5.77, 6.631, 14.856], [7.568, 3.361, 16.057], [0.932, 2.871, 18.112], [5.738, 4.706, 16.024], [2.348, 6.303, 16.32], [9.339, 6.528, 15.562], [5.801, 9.454, 14.319], [2.983, 4.586, 16.384], [7.349, 7.568, 15.901]]}, "run_times": ["melt and quench of 2 cells with the learned potential PET-MAD, 64 runs (164 atoms): 2,820 to 4,438 s each on 4 vCPUs (AMD EPYC, Intel Xeon).", "r²SCAN relaxation in VASP, 128 runs (164 atoms): 998 to 4,667 s each on 16 vCPUs (AMD EPYC, Intel Xeon).", "HSE06 single point in VASP, 4 runs (164 atoms): 1,735 to 1,908 s each on 16 vCPUs (AMD EPYC, Intel Xeon)."]}